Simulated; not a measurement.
{"formula": "CaSn2O5", "space_group": "P-1", "property": "vacancy", "of": {"defect": "Ca vacancy", "charge": 0}, "method": {"name": "r²SCAN supercell, relaxed in a fixed cell", "program": "dft", "known_error": "In 25 pure metals the vacancy's energy was 0.3 eV from the measured one on average and up to 1.1 eV off, and five vacancies other than O's in compounds with a gap were 0.2 to 1.1 eV too low; no alloy or metallic compound was checked, and of magnetic compounds only two oxides, whose O vacancies were 0.3 and 0.9 eV too high."}, "notes": ["Only the neutral defect was calculated, though in a crystal with a gap a charged one may cost less.", "The values leave out spin–orbit coupling.", "The remaining notes are on the crystal's structure and ground state.", "The gap of an oxide of Zn, Cd, In or tetravalent Sn in r²SCAN is often half the real one."], "caution": "Some of these results are doubtful; see the notes after them.", "structure": {"cell": {"a": 5.417, "b": 6.108, "c": 7.461, "alpha": 108.29, "beta": 92.13, "gamma": 114.24}, "sites": [["Ca", "2i", 0.3464, 0.7024, 0.2499], ["Sn", "1a", 0, 0, 0], ["Sn", "1b", 0, 0, 0.5], ["Sn", "2i", 0.3706, 0.7363, 0.7628], ["O", "2i", 0.0256, 0.669, 0.871], ["O", "2i", 0.2032, 0.0309, 0.2626], ["O", "2i", 0.263, 0.8581, 0.5656], ["O", "2i", 0.3036, 0.371, 0.6477], ["O", "2i", 0.407, 0.1786, 0.9767]], "relaxed_in": "r²SCAN", "starting_structure": "a guess, made by putting other elements into another crystal's structure, and relaxing or resizing it with learned potentials"}, "values": {"formation_energy_with_its_atom_put_in_its_element_eV": null, "element_as": null, "change_of_net_moment_muB": null}, "ground_state": {"method": "r²SCAN", "program": "dft", "energy_above_hull_meV_per_atom": 68, "magnetic_order": "none"}, "notes_on_the_results": {"notes": ["Those differ slightly, which adds to the error of any difference between the runs, and can by itself fail a check.", "Its energy isn't settled. Of the 38 atoms over 5.0 Å away, it moves 2 by more than the 0.5 Å that is allowed. The largest such move is O's 0.79 Å, so the supercell may be too small for it, or the crystal unstable. In a supercell of 80 atoms that repeats every 10.0 Å, the calculation gave 10.59 eV for the vacancy, against fcc Ca (space group Fm-3m). A lone vacancy's energy in this crystal may be very different, so nothing here counts as a value. A learned potential (PET-OMat) gave DFT its first guess. Four further starting structures for DFT had a new bond between two of the vacancy's anions. One of those gave the lowest form.", "The remaining notes are on the crystal's structure and ground state.", "Learned potentials relaxed some other structures of this formula and put them higher, and DFT didn't calculate them, so one may still be lower."]}, "run_times": {"this_property": ["The learned potential PET-OMat, relaxations of a supercell with a vacancy (79 atoms, 1 defect position): 1.8 min on 16 vCPUs (AMD EPYC).", "r²SCAN relaxation in a fixed cell, 10 runs (8 k-points): from 40 s (79 atoms, 10 steps) to 4.4 min (79 atoms, spin-polarised, 17 steps) on 16 vCPUs (AMD EPYC), summing to 17 min.", "r²SCAN single point, 15 runs (79 atoms): from 37 s to 91 s (both of those: 8 k-points, spin-polarised) on 16 vCPUs, summing to 15 min.", "r²SCAN single point, 2 runs (16 atoms): 9 s (40 k-points) and 17 s (90 k-points) on 4 vCPUs (AMD EPYC).", "r²SCAN single point, 3 runs (79 atoms, 8 k-points, spin-polarised): 2.3 to 2.8 min each on 16 vCPUs (AMD EPYC), summing to 7.6 min.", "Together these used 11 vCPU-hours.", "Its runs, timed or not, include those on the perfect crystal, but not any shared ones behind its element's energy."]}}